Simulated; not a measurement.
{"formula": "Ce3FeAlS7", "space_group": "P6_3", "property": "band gap and magnetic moments under pressure", "method": {"name": "r²SCAN, from cells of slightly less and more volume with the shape and atoms relaxed, at 0 K", "program": "dft", "known_error": "In our tests of r²SCAN on nine mostly stiff crystals without moments, the gap's dE/d ln V was on average 1.0 eV from the measured one and its dE/dP 7 meV per GPa, though a soft crystal's error per GPa can be many times that, and those tests say nothing of a magnet's slopes."}, "notes": ["The remaining notes are on the crystal's structure and ground state.", "r²SCAN leaves the 4f electron of trivalent Ce at the Fermi level, which can make an insulator a metal. A partly filled 4f shell has several states in r²SCAN, and a calculation can end in one that is up to 0.1 eV per atom above the lowest.", "Beside the open 4f shell of trivalent Ce, Eu or Yb, the gap in r²SCAN usually opens at the 4f levels, and was 4 to 8 times too narrow in our tests on five oxides.", "r²SCAN can choose the wrong magnetic order, or give one to a crystal that really has none."], "caution": "Some of these results are doubtful; see the notes after them.", "values": {"gap_slope_with_pressure_meV_per_GPa": null, "gap_slope_with_log_volume_eV": null, "least_direct_gap_slope_with_log_volume_eV": null, "log_moment_slope_with_log_volume": null, "hydrostatic_bulk_modulus_GPa": null}, "structure": {"cell": {"a": 10.041, "c": 6.113}, "sites": [["Ce", "6c", 0.1444, 0.3741, 0], ["Fe", "2a", 0, 0, 0.3035], ["Al", "2b", "1/3", "2/3", 0.422], ["S", "2b", "1/3", "2/3", 0.7856], ["S", "6c", 0.0913, 0.2307, 0.5613], ["S", "6c", 0.0983, 0.5778, 0.2759]], "relaxed_in": "r²SCAN", "starting_structure": "a calculated one from the Materials Project"}, "ground_state": {"method": "r²SCAN", "program": "dft", "energy_above_hull_meV_per_atom": 0, "band_gap_eV": 0.48, "magnetic_order": "ferrimagnetic"}, "notes_on_the_results": {"notes": ["Under pressure the cell's shape doesn't follow smoothly, so the numbers that follow may be far off, and don't count as results. With 2% less and more volume (steps of 0.02 in ln V), and the shape and atoms relaxed, in the same magnetic order, the pressure changes by +1.21 and −1.14 GPa, which is a bulk modulus of 58.7 GPa. Each 1% of volume changes a by 0.21% and c by 0.58%. The r²SCAN gap changes by −69 meV when squeezed and by +69 meV when stretched, so dE/d ln V is 3.45 eV and dE/dP is −58.7 meV per GPa. The least direct gap changes by −67 meV when squeezed and by +78 meV when stretched. Those make no single slope. The squeezed side alone gives a dE/d ln V of 3.36 eV and the stretched side 3.88, and neither counts as a result. The integral of the spin density's size, which is 0.57 μB per atom, changes by −0.75% when squeezed and by +0.66% when stretched, so d ln m/d ln V is 0.35.", "Its elastic constants didn't settle whether the structure is mechanically stable, and these results are for it with its symmetry kept.", "The remaining notes are on the crystal's structure and ground state.", "Its opposed Ce and Fe moments are equal, as in an antiferromagnet, and it counts as ferrimagnetic only because the cell that was calculated lacks the symmetry that relates their sites in the structure that is given.", "In its magnetic order, a distortion strains the crystal by up to 0.6% and shifts atoms by up to 0.05 Å, which is averaged out in the structure that is given."]}, "run_times": {"this_property": ["r²SCAN relaxation in a fixed cell, with its SCF unconverged, 11 runs (24 atoms, 80 k-points, spin-polarised): 10 to 14 min each on 16 vCPUs (AMD EPYC), summing to 2.3 h.", "r²SCAN relaxation in a fixed cell, 11 runs (24 atoms, 80 k-points, spin-polarised): from 44 min (4 steps) to 1.8 h (14 steps) on 32 vCPUs (AMD EPYC), summing to 12 h.", "r²SCAN single point with band energies, 4 runs (24 atoms, 80 k-points, bands at 102 k-points, spin-polarised): 33 to 56 min each on 16 vCPUs (AMD EPYC), summing to 3.1 h.", "r²SCAN single point with band energies, with its SCF unconverged (24 atoms, 80 k-points, bands at 102 k-points, spin-polarised): 82 min on 16 vCPUs (AMD EPYC).", "Together these used 504 vCPU-hours."]}}